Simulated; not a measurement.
{"formula": "LaCoO3", "space_group": "R-3c", "property": "band gap under pressure", "method": {"name": "r²SCAN+U (U = 2.3 eV on Co), from cells of slightly less and more volume with the shape and atoms relaxed, at 0 K", "program": "dft", "known_error": "In our tests of r²SCAN on nine mostly stiff crystals without moments, the gap's dE/d ln V was on average 1.0 eV from the measured one and its dE/dP 7 meV per GPa, though a soft crystal's error per GPa can be many times that."}, "notes": ["The remaining notes are on the crystal's structure and ground state.", "In a compound of low-spin Fe, Co or Ni without moments, the gap in r²SCAN+U can be too wide as well as too narrow."], "caution": "Some of these results are doubtful; see the notes after them.", "structure": {"cell": {"a": 5.436, "c": 13.083}, "sites": [["La", "6a", 0, 0, 0.25], ["Co", "6b", 0, 0, 0], ["O", "18e", 0.4491, 0, 0.25]], "relaxed_in": "r²SCAN+U (U = 2.3 eV on Co)", "starting_structure": "a calculated one from the Materials Project"}, "values": {"gap_slope_with_pressure_meV_per_GPa": -12.8, "gap_slope_with_log_volume_eV": 2.4, "least_direct_gap_slope_with_log_volume_eV": null, "hydrostatic_bulk_modulus_GPa": 187}, "measured": ["The measured bulk modulus is 150 GPa, lowered by a change of spin state under pressure, by synchrotron x-ray diffraction, on a powder (Vogt et al., Physical Review B, 2003).", "Another published value of the bulk modulus is 135 GPa, at 290 K, by neutron diffraction under pressure (Capone et al., Physica Status Solidi (A) Applications and Materials Science, 2019).", "A bulk modulus that is fitted to volumes under pressure depends on how fast the fit lets it rise with pressure, and can be off by several per cent. At room temperature it also tends to lie below its value at 0 K.", "Measured: bulk modulus 122 GPa (295 K, lattice parameters under high pressure)."], "ground_state": {"method": "r²SCAN+U", "program": "dft", "energy_above_hull_meV_per_atom": 0, "band_gap_eV": 1.65, "magnetic_order": "none"}, "notes_on_the_results": {"notes": ["With 2% less and more volume (steps of 0.02 in ln V), and the shape and atoms relaxed, in the same magnetic order, the pressure changes by +3.92 and −3.58 GPa, which is a bulk modulus of 187 GPa. Each 1% of volume changes a by 0.34% and c by 0.32%.", "The r²SCAN+U gap changes by −49 meV when squeezed and by +47 meV when stretched, so dE/d ln V is 2.40 eV and dE/dP is −12.8 meV per GPa.", "The least direct gap changes by −27 meV when squeezed and by +3 meV when stretched. Those make no single slope. The squeezed side alone gives a dE/d ln V of 1.35 eV and the stretched side 0.16, and neither counts as a result.", "The integral of the spin density's size, which is 0.21 μB per atom, changes by −4.60% when squeezed and by +4.39% when stretched, so d ln m/d ln V is 2.25.", "Its elastic constants didn't settle whether the structure is mechanically stable, and these results are for it with its symmetry kept.", "The remaining notes are on the crystal's structure and ground state.", "It has no moments but a trace, of 0.08 μB. Its two spins still fill differently shaped orbitals. That is a mixture of low and high spin, which this method can give near a spin crossover, and which may not be real."]}, "run_times": {"this_property": ["r²SCAN+U relaxation in a fixed cell, 5 runs (10 atoms, 7×7×7 k-mesh, spin-polarised): from 14 s (1 step) to 35 s (3 steps) on 16 vCPUs (AMD EPYC), summing to 2.1 min.", "r²SCAN+U single point with band energies, 3 runs (10 atoms, 7×7×7 k-mesh, spin-polarised): from 23 s (bands at 50 k-points) to 41 s (bands at 40 k-points) on 4 vCPUs (AMD EPYC), summing to 1.7 min.", "Together these used 40 vCPU-minutes."]}}